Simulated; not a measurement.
{"formula": "Y4ZnSi3", "space_group": "Pmm2", "property": "magnetic moments under pressure", "method": {"name": "r²SCAN, from cells of slightly less and more volume with the shape and atoms relaxed, at 0 K", "program": "dft", "known_error": "In our tests of r²SCAN on three strongly magnetic metals, the net moment's fall with pressure was within 12% of the measured one in two of them, but three times too small in YFe₂, and in 29 crystals whose d ln m/d ln V was 1 or more, another meta-GGA found no magnetic order in half, and typically differed by a factor of two in the rest."}, "caution": "The crystal's structure or ground state is in some doubt; see the notes after the results.", "values": {"log_moment_slope_with_log_volume": -0.82, "hydrostatic_bulk_modulus_GPa": 84.0}, "structure": {"cell": {"a": 3.931, "b": 4.244, "c": 10.71}, "sites": [["Y", "1a", 0, 0, 0], ["Y", "1b", 0, 0.5, 0.4941], ["Y", "1c", 0.5, 0, 0.2775], ["Y", "1d", 0.5, 0.5, 0.78], ["Zn", "1a", 0, 0, 0.7061], ["Si", "1b", 0, 0.5, 0.2135], ["Si", "1c", 0.5, 0, 0.5625], ["Si", "1d", 0.5, 0.5, 0.0659]], "relaxed_in": "r²SCAN", "starting_structure": "a calculated one from the Alexandria database"}, "ground_state": {"method": "r²SCAN", "program": "dft", "energy_above_hull_meV_per_atom": 5, "magnetic_order": "ferromagnetic", "kind_of_order_is_decided_in_this_method": false}, "notes_on_the_results": {"notes": ["With 2% less and more volume (steps of 0.02 in ln V), and the shape and atoms relaxed, in the same magnetic order, the pressure changes by +1.75 and −1.61 GPa, which is a bulk modulus of 84.0 GPa. Each 1% of volume changes a by 0.32%, b by 0.35% and c by 0.33%.", "The integral of the spin density's size, which is 0.14 μB per atom, changes by +1.60% when squeezed and by −1.68% when stretched, so d ln m/d ln V is −0.82. The net moment changes by +0.019 and −0.020 μB per formula unit.", "The remaining notes are on the crystal's structure and ground state.", "The magnetic order is undecided, since a rougher run with opposed spins, which are slight within the atomic spheres, ended near or below parallel spins and wasn't followed up. DFT often gives a metal weak moments that the real one lacks, so this one's may not be real."]}, "run_times": {"this_property": ["r²SCAN relaxation in a fixed cell, 6 runs (8 atoms, 528 k-points, spin-polarised): from 46 s to 57 s (both of those: 2 steps) on 16 vCPUs (AMD EPYC), summing to 5.1 min."]}}